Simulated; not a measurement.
{"formula": "Y3MgCu8", "space_group": "R3m", "property": "electric field gradients and quadrupole couplings", "method": {"name": "r²SCAN", "program": "dft", "known_error": "In our tests on 74 crystals, 83 quadrupole couplings of various elements lay typically 10% from the measured ones, and within 25% four times in five, though small ones can be far off."}, "notes": ["The gradients are for atoms at rest. Vzz is the tensor's principal value of largest size. A coupling is the size of eQVzz/h, for the isotope's tabulated quadrupole moment Q (Stone, IAEA, INDC(NDS)-0833, 2021). A site's number counts its element's sites in the structure's order."], "caution": "Some of these results are doubtful; see the notes after them.", "values": {"sites": {"Y1": {"Vzz_1e21_V_per_m2": 1.97, "asymmetry": 0.0}, "Y2": {"Vzz_1e21_V_per_m2": null}, "Y3": {"Vzz_1e21_V_per_m2": -0.72, "asymmetry": 0.0}, "Mg": {"Vzz_1e21_V_per_m2": 0.07, "asymmetry": 0.0, "isotope": "25Mg", "quadrupole_coupling_size_MHz": 0.342, "highest_NQR_line_MHz": 0.103}, "Cu1": {"Vzz_1e21_V_per_m2": -3.41, "asymmetry": 0.0, "Vzz_axis": "along c", "isotope": "63Cu", "quadrupole_coupling_size_MHz": 18.1, "highest_NQR_line_MHz": 9.06}, "Cu2": {"Vzz_1e21_V_per_m2": -3.11, "asymmetry": 0.0, "Vzz_axis": "along c", "isotope": "63Cu", "quadrupole_coupling_size_MHz": 16.6, "highest_NQR_line_MHz": 8.28}, "Cu3": {"Vzz_1e21_V_per_m2": -2.65, "asymmetry": 0.26, "Vzz_axis": "at 35° to its shortest bond (to Cu)", "isotope": "63Cu", "quadrupole_coupling_size_MHz": 14.1, "highest_NQR_line_MHz": 7.11}, "Cu4": {"Vzz_1e21_V_per_m2": -3.77, "asymmetry": 0.07, "Vzz_axis": "at 35° to its shortest bond (to Cu)", "isotope": "63Cu", "quadrupole_coupling_size_MHz": 20.1, "highest_NQR_line_MHz": 10.0}}}, "structure": {"cell": {"a": 5.144, "c": 25.335}, "sites": [["Y", "3a", 0, 0, 0], ["Y", "3a", 0, 0, 0.1258], ["Y", "3a", 0, 0, 0.5113], ["Mg", "3a", 0, 0, 0.6339], ["Cu", "3a", 0, 0, 0.3165], ["Cu", "3a", 0, 0, 0.8186], ["Cu", "9b", 0.1672, 0.8328, 0.4], ["Cu", "9b", 0.1699, 0.8301, 0.9017]], "relaxed_in": "r²SCAN", "starting_structure": "a calculated one from the Alexandria database"}, "ground_state": {"method": "r²SCAN", "program": "dft", "energy_above_hull_meV_per_atom": 62, "magnetic_order": "none"}, "notes_on_the_results": {"notes": ["In 10²¹ V/m², Vzz comes out as −0.3 (asymmetry 0.00) at Y2. That isn't given as a value, since it changes much with the k-points.", "By Löwdin's projections, Cu1's d orbitals hold 9.76 electrons, and dxy + dx²−y² − (dxz + dyz)/2 − dz² is −0.01, with z along the axis of Vzz; Cu2's d orbitals hold 9.72 electrons, and dxy + dx²−y² − (dxz + dyz)/2 − dz² is −0.02, with z along the axis of Vzz; Cu4's d orbitals hold 9.74 electrons, and dxy + dx²−y² − (dxz + dyz)/2 − dz² is −0.01, with z along the axis of Vzz. These counts move charge from anions to cations, so they compare only between sites with like neighbours, and to about 0.03 electron. A positive imbalance makes Vzz more positive, but uneven p orbitals, which aren't counted, often outweigh it.", "At Y1, Y3 and Mg, a coarser mesh of k-points may change the gradient by up to a quarter, or by 0.04 × 10²¹ V/m² where it is small."]}, "run_times": {"this_property": ["r²SCAN single point with electric field gradients (12 atoms, 1,323 k-points): 46 s on 16 vCPUs (Intel Xeon).", "r²SCAN single point with electric field gradients (12 atoms, 500 k-points): 86 s on 4 vCPUs (Intel Xeon).", "r²SCAN single point (12 atoms, 500 k-points): 1.9 min on 4 vCPUs (Intel Xeon).", "Together these used 26 vCPU-minutes."]}}